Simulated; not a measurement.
{"what": "the Si 2p and O 1s XPS lines at a defect", "defect": "a vacancy of O", "place": "3.8 Å from the electrode's outer plane at interface 2, in the amorphous SiO₂", "stack": "amorphous SiO₂ between Ru(0001) electrodes with 1.1 more O per nm²", "series": ["XPS lines: A vacancy of O, in a stack of amorphous SiO₂ between Ru(0001) electrodes with 1.1 more O per nm², by its depth"], "model": "The clean cell has 185 atoms and an area of 95 Å², with sides of 9.8 and 9.8 Å. It repeats the electrode and the oxide with no vacuum, so it's a shorted capacitor with two interfaces, whose outer planes of metal are 21.1 Å apart. The electrode is 5 atomic planes of hcp Ru(0001). It has r²SCAN's lattice. The oxide has 1 O atom beyond its formula for each interface. The learned potential PET-MAD melted the oxide and cooled it over 19 ps to its bulk's density, with springs that kept the electrode whole, the silica fully bonded and the layers from mixing. r²SCAN took the lowest of 2 such stacks, tried 14 local disturbances on it (none of the last round lowered it by over 0.06 eV), and relaxed its atoms and period. A later switch of two bonds lowered it by 0.7 eV, and is included. It is one model, and a real interface has many structures. A barrier comes from a straight line through the oxide's inner potentials, extended towards the metal, though in a glass they can bend. ", "method": "XPS binding energies by ΔSCF in VASP 6.6.1, with plane waves to 420 eV and PAW potentials, in the meta-GGA r²SCAN, the meta-GGA LAK and the GGA PBEsol, each self-consistent. A binding energy is the total energy with one core electron taken from one atom, less the ground state's, with the atoms held. The valence electrons relax about the hole. The hole is spherical and has no spin, and the other core electrons are frozen, so there are no multiplets, spin–orbit splittings, satellites or widths. The structures were relaxed beforehand in our DFT code's r²SCAN. The runs have the one k-point (¼, ¼, 0), 0.2 eV of Gaussian smearing and no spin. The electron goes to the Fermi level, so the cell stays neutral. The hole's periodic images are removed by this study's own model of a Gaussian charge between grounded plates, with the oxide's calculated optical permittivity. The metal's electrons screen the hole, partly on its own atom, whose gain is counted in the bands within about 1 eV of the Fermi level. Holes are made only in the metal and within about 5.5 Å of it, since in so small a cell a further one and its images can pull the oxide's conduction band down to the Fermi level. The defect has the lowest form that a search found near its site, from starts that were built by rule or proposed by learned potentials. It's named as it was built, and its bonds show what it became. Only a few of the added and near atoms have a hole. Most near ones were picked for a bond to an added atom or for the largest change of their potential in our DFT code, so they aren't typical. The Fermi level sets its charge. Its own images are removed by that model too, with the static permittivity and a charge that is fitted to the far atoms' levels. The PAW files are O, Ru_sv and Si_GW. Where mixing didn't settle, a run went on by direct minimisation, and any error from FEXCP is that first try's.", "known_errors": "Against measurements, this study's HSE06 values (r²SCAN's at metals) were off on average by 0.32 eV (28.4%) in 55 shifts of atoms at interfaces or defects (with the right sign in 50 of the 51 of 0.3 eV or more), 0.33 eV (12.1%) in 16 shifts between layers (with the right sign in 16 of the 16 of 0.3 eV or more) and 0.42 eV (42% of a typical shift of 1 eV) in 38 lines counted from another element's or from a metal's Fermi level. Our marks are 25% with nine right signs in ten for each of the first two groups, and 0.5 eV for the third. By those, the first misses. Without GeO₂'s values, whose miss led us to change Ge's PAW file, the first group was 0.29 eV (26.6%) off, and the first misses. 49 more measured values have no calculated one. A measured peak's assignment to a bonding is itself often inferred, and some were measured on another shell, as Ga's and Ge's 3d. Of the shifts in the first two groups, Si's 36 were 0.20 eV (10.8%) off; O's 12 were 0.50 eV (32.1%) off. As a test of the frozen core, HSE06's shifts between gas molecules were set against all-electron ΔSCF in PySCF: Si 2p was, on average over 5 shifts, 0.26 eV (12%) too large; O 1s was, on average over 15 shifts, 0.02 eV (1%) off. The oxide's binding energies include this model's interface dipole, and are probably too high: against 18 measurements, such stacks' barriers for electrons in our DFT code's HSE06 were 0.8 eV off on average (25%) with oxidised interfaces and 1.3 eV (42%) with stoichiometric ones, mostly too low. In r²SCAN, in two stacks on Ru, a 4 × 4 mesh of k-points lowered the metal's line by 0.12 to 0.13 eV, which can be most of a metal atom's shift, and six of the oxide's by up to 0.06 eV (6% of a shift of 1 eV). In four stacks, twice the area moved eight of the oxide's lines by −0.07 to +0.12 eV. It raised most those whose hole draws part of an electron into the oxide, as happens where the barrier is low. ", "conventions": "A shift is positive where the binding energy is higher, and counts from a layer's mean line in the clean stack: Si 2p and O 1s from that of the amorphous SiO₂. A mean line is that of the layer's regular inner atoms, with their mean initial state and the mean screening of up to three of them. In the oxide they are those 3 to 5.5 Å from the metal, which screens them more than it would a thick film, and so unevenly that this zero is uncertain by a few tenths of an eV. A shift's initial-state part is that of the core's Kohn–Sham level in the ground state, and its final-state part is the rest, which comes from how the hole is screened. Each binding energy is calculated as a difference from the same line in a gas, and put on an absolute scale by the measured Si 2p at 107.3 eV in SiH₄ (as given in Ozaki, arXiv:1607.05544, 2016) and O 1s at 539.9 eV in H₂O (as given in Huang, J. Chem. Theory Comput., 20, 7990, 2024). A shift uses no measured value. Bader charges are our DFT code's, in r²SCAN, without the hole. Atoms keep their numbers in the clean stack. A depth counts from the plane that divides two layers, which an interface's own atoms can lie on either side of. Added atoms follow the last. A change is an atom's binding energy with the defect, less its own in the clean stack. Places in Å count from the defect's centre, with z across the layers.", "mean_lines_of_the_clean_stack": [{"line": "Si 2p", "layer": "amorphous SiO₂", "inner_atoms": 11, "of_which_a_hole_counts_in_the_mean": 3, "shift_eV": "the zero", "standard_deviation_of_their_initial_state_shifts_in_PBEsol_eV": 0.17, "part of the line that is screening by the other layers, in the continuum model, eV": -0.45}, {"line": "O 1s", "layer": "amorphous SiO₂", "inner_atoms": 19, "of_which_a_hole_counts_in_the_mean": 3, "shift_eV": "the zero", "standard_deviation_of_their_initial_state_shifts_in_PBEsol_eV": 0.19, "part of the line that is screening by the other layers, in the continuum model, eV": -0.68}], "the_same_atoms_in_the_clean_stack": [{"atom": "Si106", "place": "3.3 Å into the amorphous SiO₂ from the electrode's outer plane at interface 2", "bonds_angstrom": {"O121": 1.624, "O97": 1.627, "O183": 1.628, "O133": 1.649}, "bader_charge": 3.35, "parts_of_PBEsol's_shift_eV": {"initial_state": -0.08, "final_state": -0.59}, "Si 2p binding energy from the Fermi level, eV": {"r²SCAN": 102.89, "LAK": 103.08, "PBEsol": 102.68}, "its_gain_of_electrons_with_the_hole_in_r²SCAN": 0.0}, {"atom": "Si110", "place": "4.9 Å into the amorphous SiO₂ from the electrode's outer plane at interface 2", "bonds_angstrom": {"O163": 1.608, "O121": 1.61, "O141": 1.621, "O136": 1.627}, "bader_charge": 3.37, "Si 2p shift, eV": {"LAK": -0.09}, "parts_of_PBEsol's_shift_eV": {"initial_state": -0.07, "final_state": -0.04}, "Si 2p binding energy from the Fermi level, eV": {"r²SCAN": 103.55, "LAK": 103.77, "PBEsol": 103.24}, "its_gain_of_electrons_with_the_hole_in_r²SCAN": 0.0}, {"atom": "O183", "place": "1.8 Å into the amorphous SiO₂ from the electrode's outer plane at interface 2", "bonds_angstrom": {"Si106": 1.628, "Ru11": 2.158, "Ru8": 2.275}, "bond_angles_degrees": [73, 126, 142], "bader_charge": -1.43, "parts_of_PBEsol's_shift_eV": {"initial_state": 0.25, "final_state": -1.79}, "O 1s binding energy from the Fermi level, eV": {"r²SCAN": 530.5, "LAK": 530.47, "PBEsol": 530.69}, "its_gain_of_electrons_with_the_hole_in_r²SCAN": -0.01}], "with_the_defect": [{"place": "3.8 Å into the amorphous SiO₂ from the electrode's outer plane at interface 2", "new_bonds_angstrom": {"Si106–Si110": 2.51}, "broken_bonds_angstrom": {"Ru8–O183": 2.92}, "atoms_with_a_hole": [{"atom": "Si106", "which": "1.2 Å from the defect's centre", "place": "3.5 Å into the amorphous SiO₂ from the electrode's outer plane at interface 2", "bonds_angstrom": {"O183": 1.614, "O97": 1.654, "O133": 1.673, "Si110": 2.509}, "bader_charge": 2.61, "Si 2p shift, eV": {"r²SCAN": -1.65, "LAK": -1.68, "PBEsol": -1.46}, "parts_of_PBEsol's_shift_eV": {"initial_state": -0.44, "final_state": -1.02}, "Si 2p binding energy from the Fermi level, eV": {"r²SCAN": 102.0, "LAK": 102.18, "PBEsol": 101.89}, "its_gain_of_electrons_with_the_hole_in_r²SCAN": 0.01, "change_eV": {"r²SCAN": -0.89, "LAK": -0.9, "PBEsol": -0.79}, "parts_of_PBEsol's_change_eV": {"initial_state": -0.36, "final_state": -0.43}}, {"atom": "Si110", "which": "1.4 Å from the defect's centre", "place": "4.8 Å into the amorphous SiO₂ from the electrode's outer plane at interface 2", "bonds_angstrom": {"O163": 1.627, "O136": 1.647, "O141": 1.656, "Si106": 2.509}, "bader_charge": 2.44, "parts_of_PBEsol's_shift_eV": {"initial_state": -0.22, "final_state": -0.75}, "Si 2p binding energy from the Fermi level, eV": {"r²SCAN": 102.55, "LAK": 102.77, "PBEsol": 102.38}, "its_gain_of_electrons_with_the_hole_in_r²SCAN": 0.02, "change_eV": {"r²SCAN": -1.0, "LAK": -1.0, "PBEsol": -0.86}, "parts_of_PBEsol's_change_eV": {"initial_state": -0.15, "final_state": -0.71}}, {"atom": "O183", "which": "2.1 Å from the defect's centre", "place": "2.0 Å into the amorphous SiO₂ from the electrode's outer plane at interface 2", "bonds_angstrom": {"Si106": 1.614, "Ru11": 2.044}, "bond_angles_degrees": [146], "bader_charge": -1.44, "parts_of_PBEsol's_shift_eV": {"initial_state": -0.4, "final_state": -1.86}, "O 1s binding energy from the Fermi level, eV": {"r²SCAN": 529.79, "LAK": 529.79, "PBEsol": 529.97}, "its_gain_of_electrons_with_the_hole_in_r²SCAN": -0.03, "change_eV": {"r²SCAN": -0.7, "PBEsol": -0.71}, "parts_of_PBEsol's_change_eV": {"initial_state": -0.65, "final_state": -0.06}}], "near_atoms_angstrom": {"Si106": [1.13, -0.36, 0.27], "Si110": [-0.96, 0.25, -0.99], "O183": [0.82, -0.81, 1.79], "O141": [-2.37, -0.31, -0.33], "O97": [2.32, 0.79, 0.22], "O133": [1.75, -1.67, -0.57], "O163": [-0.82, -0.6, -2.37], "O136": [-1.17, 1.81, -1.48], "Si80": [1.28, -2.79, -1.65], "O107": [-0.13, -3.35], "Si146": [0.27, -3.54], "Ru11": [0.6, -0.2, 3.72], "O119": [1.18, 0.57, -3.64], "O126": [1.17, -2.07, -3.11], "Si108": [-3.89, -0.8, -0.7], "Si162": [3.88, 1.12, 0.56], "Si96": [-1.48, 2.9, -2.64]}, "PBEsol's initial-state changes of the near atoms' lines, with no hole, eV": {"Si106 2p": -0.36, "Si110 2p": -0.15, "O183 1s": -0.65, "O141 1s": 0.03, "O97 1s": -0.03, "O133 1s": -0.17, "O163 1s": -0.06, "O136 1s": -0.07, "Si80 2p": -0.1, "O107 1s": -0.1, "Si146 2p": -0.08, "Ru11 3d": 0.14, "O119 1s": -0.02, "O126 1s": -0.1, "Si108 2p": 0.1, "Si162 2p": -0.02, "Si96 2p": -0.02}}], "agreement_of_the_functionals_on_the_changes": {"margin": 0.1, "all methods": {"on_each_atom's_sign": {"agree": 3, "disagree": 0}, "on_each_pair's_order": {"agree": 1, "disagree": 0, "too_close_to_tell": 2}}, "LAK against r²SCAN": {"on_each_atom's_sign": {"agree": 3, "disagree": 0}, "on_each_pair's_order": {"agree": 2, "disagree": 0, "too_close_to_tell": 1}, "mean_difference": 0.00667, "mean_absolute_difference_as_percent_of_the_mean_size": 1.5, "mean_absolute_difference_in_changes_between_atoms_as_percent_of_their_mean_size": 13.3}, "PBEsol against r²SCAN": {"on_each_atom's_sign": {"agree": 3, "disagree": 0}, "on_each_pair's_order": {"agree": 1, "disagree": 0, "too_close_to_tell": 2}, "mean_difference": 0.0767, "mean_absolute_difference_as_percent_of_the_mean_size": 9.7, "mean_absolute_difference_in_changes_between_atoms_as_percent_of_their_mean_size": 50.0}}, "median minutes for one hole on 32 CPUs, with each functional starting from the last one's orbitals": {"PBEsol": 12.1, "r²SCAN": 6.0, "LAK": 9.8}, "run_times": ["single points of the ground state in VASP, in PBEsol, then r²SCAN, then LAK, 2 runs (184 to 185 atoms): 3,022 to 3,720 s each on 32 vCPUs (AMD EPYC).", "single points with a core hole in VASP, in PBEsol, then r²SCAN, then LAK, 12 runs (184 to 185 atoms): 1,087 to 2,432 s each on 32 vCPUs (AMD EPYC, Intel Xeon)."]}